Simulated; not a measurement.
{"formula": "GdVO4", "space_group": "I4_1/a", "property": "surface energy and band edges", "of": {"face": "(1 1 0)", "termination": "half a plane of O, with half a plane of O at 1.01 Å and GdV at 1.41 Å beneath it as cut"}, "method": {"name": "r²SCAN on a slab, with HSE06 for the band edges that are marked so", "program": "dft", "known_error": "Magnets with a gap are untested, and on ten faces of other crystals ionisation energies were on average 0.8 eV too low in r²SCAN and 0.4 eV off in HSE06, and up to 1.7 and 1.1 too low."}, "notes": ["The slab was started in the crystal's magnetic order, and no other was tried at the face.", "The band edges are the crystal's own, and leave out the face's states in the gap.", "The moments are sizes, for each element's outermost atoms, however deep those lie. Each is within a sphere whose radius is about 0.4 of its atom's shortest bond, so a change in that bond at the face changes the value by that alone.", "The cut isn't flat, but goes round some atoms.", "The cut breaks 19.6 Gd–O (2.39 to 2.42 Å) bonds per nm², for the two new faces together.", "The slab's atoms weren't shaken in DFT, so any distortion that orders the orbitals at the face may have been missed. In our tests with a U on six faces whose ions have a choice of orbitals, shaking lowered two surface energies, by 12 and 23%.", "The slab is bare and stoichiometric. A learned potential (PET-OMat, with Tb for Gd) chose its cut and starting positions, from which r²SCAN relaxed it, with its middle held. A reconstruction may have been missed.", "The remaining notes are on the crystal's structure and ground state.", "In a wide-gap oxide of Ti, V, Nb, Ta, Mo or W, the gap in r²SCAN is typically 0 to 15% below the measured edge of absorption, by our tests.", "r²SCAN can choose the wrong magnetic order, or give one to a crystal that really has none."], "structure": {"origin_choice": 2, "cell": {"a": 5.071, "c": 11.374}, "sites": [["Gd", "4a", 0, 0.25, 0.125], ["V", "4b", 0, 0.25, 0.625], ["O", "16f", 0.1409, 0.0016, 0.2952]], "relaxed_in": "r²SCAN", "starting_structure": "a guess, made by putting other elements into another crystal's structure, and relaxing or resizing it with learned potentials", "slab": {"atoms": 60, "thickness_A": 17.9, "surface_cell": {"a": 6.72, "b": 6.72, "gamma": 115.5}}}, "values": {"surface_energy_J_per_m2": 1.2, "ionisation_energy_eV": 7.63, "electron_affinity_eV": 4.38, "ionisation_energy_hse06_eV": 8.38, "electron_affinity_hse06_eV": 3.91, "gap_at_face_eV": 2.79, "filled_surface_states_above_valence_top_eV": 0.46, "tensile_surface_stress_averaged_over_directions_N_per_m": 1.2, "outer_atoms_move_out_from_slab_middle_A": {"O": -0.2}, "moment_within_spheres_of_topmost_atoms_μB": {"Gd": 6.83}, "their_moment_within_spheres_in_the_crystal_μB": {"Gd": 6.89}}, "ground_state": {"method": "r²SCAN", "program": "dft", "energy_above_hull_meV_per_atom": 22, "magnetic_order": "antiferromagnetic"}, "notes_on_the_results": {"notes": ["The remaining notes are on the crystal's structure and ground state.", "The crystal lies 22 meV per atom above another structure of this formula, a measured one (COD 1527824) in space group I4_1/amd."]}, "run_times": {"this_property": ["The learned potential PET-OMat, first guess at the structure, which DFT may not use (12 atoms): 8 s on 4 vCPUs (Intel Xeon).", "The learned potential PET-OMat, screening and relaxations of candidate slabs, 4 runs: from 78 s (at most 96 atoms, 1 face) to 7.9 min (at most 96 atoms, 12 faces) on 16 vCPUs (AMD EPYC), summing to 18 min.", "r²SCAN relaxation in a fixed cell, 6 runs (spin-polarised, cell with vacuum): from 15 s (24 atoms, 16 k-points, 5 steps) to 2.7 min (36 atoms, 9 k-points, 6 steps) on 16 vCPUs, summing to 7.2 min.", "r²SCAN single point, 8 runs (spin-polarised, cell with vacuum): from 9 s (36 atoms, 4 k-points) to 95 s (60 atoms, 9 k-points) on 16 vCPUs, summing to 5.1 min.", "r²SCAN single point, 4 runs (spin-polarised): from 26 s (12 atoms, 63 k-points) to 69 s (24 atoms, 9 k-points, cell with vacuum) on 4 vCPUs (Intel Xeon), summing to 2.8 min.", "r²SCAN single point with band energies, 3 runs (spin-polarised, cell with vacuum): from 48 s (36 atoms, 16 k-points, bands at 38 k-points) to 4.8 min (60 atoms, 12 k-points, bands at 29 k-points) on 16 vCPUs, summing to 8.2 min.", "r²SCAN single point with band energies, 2 runs (12 atoms, bands at 1 k-point, spin-polarised): 18 s (32 k-points) and 22 s (4×4×4 k-mesh) on 4 vCPUs (Intel Xeon).", "HSE06 single point with band energies (12 atoms, 32 k-points, bands at 1 k-point, spin-polarised): 26 s on 16 vCPUs (AMD EPYC).", "HSE06 single point, 3 runs (spin-polarised, cell with vacuum): from 99 s (24 atoms, 9 k-points) to 1.8 min (36 atoms, 6 k-points) on 16 vCPUs, summing to 5.2 min.", "Together these used 12 vCPU-hours.", "These runs were for 3 cuts of its faces together."]}}